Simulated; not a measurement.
{"formula": "InSe", "space_group": "R3m", "property": "point defect", "of": {"defect": "I on Se's site", "site": ["Se", "3a", 0, 0, 0.2832]}, "method": {"name": "HSE06 supercell at one k-point, with the atoms relaxed from where r²SCAN+rVV10 left them after a search in PBEsol, and corrected for its size, with r²SCAN+rVV10's changes of energy in a larger supercell of 128 atoms", "program": "VASP 6.6.1, with our DFT code for the band gap and the permittivities, and pydefect 0.10.1 for the correction", "known_error": "Twenty donors' levels were 0.13 eV from measured ones on average, but the eight deeper than 0.1 eV were 0.3 off and the worst 1.2; those tests had no larger supercell and no relaxation in the hybrid."}, "notes": ["A DX centre isn't ruled out, since the search has missed that deep state of charge −1 in other such donors. Only the nearest neighbours are listed, so longer bonds may be left out. An element's sites are numbered in the order in which the structure lists them.", "A shallow level's depth isn't the hybrid's own, since the model takes its mass and permittivity from the study in r²SCAN."], "caution": "The crystal's structure or ground state is in some doubt; see the notes after the results.", "values": {"host_band_gap_eV": 1.15, "stable_charges": [1, 0], "transition_levels": [{"charges": "+1/0", "above_valence_band_eV": 1.13, "below_conduction_band_eV": 0.02, "kind": "shallow donor"}]}, "structure": {"cell": {"a": 4.019, "c": 25.252}, "sites": [["In", "3a", 0, 0, 0], ["In", "3a", 0, 0, 0.1103], ["Se", "3a", 0, 0, 0.2832], ["Se", "3a", 0, 0, 0.4938]], "relaxed_in": "r²SCAN+rVV10", "starting_structure": "a calculated one from the Materials Project"}, "ground_state": {"method": "r²SCAN+rVV10", "program": "our DFT code", "energy_above_hull_meV_per_atom": 0, "magnetic_order": "none"}, "notes_on_the_results": {"notes": ["Charges from +1 to −1 were calculated, in a supercell of 48 atoms whose images lie 11.9 Å apart. There, at one mean-value k-point, away from Γ, VASP relaxed 18 defect structures with PBEsol, and then, with r²SCAN+rVV10, the best at each charge that the defect held. A relaxation stops, often at its first step in the second functional, once it is predicted to gain under 4 meV more in the first or 8 meV in the second, and that gain is counted. One that runs out of steps may have up to 50 meV left. The size correction (after Kumagai and Oba) uses a static permittivity of 7.6 to 10.7 by axis. Each of two sites of Se had its own search through the charges. The numbers here are for the site Se1, on which the defect costs least in r²SCAN+rVV10, to within 0.05 eV, at a charge of +1.", "VASP then relaxed the perfect cell and three of the defect's structures in HSE06, on the same lattice but without dispersion forces. The perfect cell's atoms moved by up to 0.03 Å, which gained 0.04 eV, and the defect's structures were given the same moves beforehand. The valence-band top is the perfect cell's highest level, moved by r²SCAN's step from its k-point to the true top, and the gap of 1.1 eV is HSE06's by our DFT code.", "With r²SCAN+rVV10, VASP also relaxed the states that are stable or nearly so in a larger supercell, of 128 atoms whose images lie 16.1 Å apart, and corrected them likewise. That changed their energies by +0.04 eV at +1, +0.01 eV at 0 and +0.09 eV at −1. HSE06 wasn't run in that cell, and its energies at those charges are given the same changes.", "As the Fermi level rises through the gap, the defect's charge goes from +1 to 0. (+1/0) is shallow: no deeper state of its electron was found, and a hydrogen-like model with a calculated band mass of 0.13 free-electron masses binds it by roughly 0.019 eV. No negative state was found to be stable in the gap (though the crossing (+1/−1) lies only 0.27 eV inside the conduction band).", "Counting from the valence-band top, the study from r²SCAN+rVV10's energies, in the same gap, has (+1/0) shallow, about 0.019 eV from the conduction-band bottom by a hydrogen-like model.", "At a charge of +1, it has 3 In at 2.94 Å, where Se had 3 In at 2.63 Å.", "At a charge of −1 it can rearrange, but the best such structure that was found misses being stable by 0.55 eV where it comes nearest: it has 2 In at 2.86 Å, where Se had 3 In at 2.63 Å, and one In atom has moved 1.4 Å away from the defect's site.", "The defect's own relaxation in HSE06 gained 0.00 eV at +1, 0.01 eV at 0 and 0.01 eV at −1.", "The levels on the other site are only for information, and are from r²SCAN+rVV10's energies in the first supercell, counted from HSE06's valence-band top. On Se2 it costs 0.01 eV more in mid-gap, and has (+1/0) shallow, about 0.019 eV from the conduction-band bottom by a hydrogen-like model.", "The remaining notes are on the crystal's structure and ground state.", "At its size, the gap in r²SCAN+rVV10 is typically 20 to 40% too narrow, by our tests, and can be under half the real one."]}, "run_times": {"this_property": ["Our DFT code, r²SCAN single point, 2 runs (4 atoms): 4 s (100 k-points) and 9 s (392 k-points) on 4 vCPUs (AMD EPYC).", "Our DFT code, r²SCAN single point with band energies, 3 runs (4 atoms): from 7 s (196 k-points, bands at 4 k-points) to 11 s (242 k-points, bands at 150 k-points) on 4 vCPUs (AMD EPYC), summing to 26 s.", "Our DFT code, HSE06 single point (4 atoms, 196 k-points): 27 s on 16 vCPUs (AMD EPYC).", "Our DFT code, r²SCAN DFPT Γ-point phonons, permittivity and Born charges with their ground state (4 atoms, 242 k-points, further k-points of its own for the field's response): 24 s on 16 vCPUs (AMD EPYC).", "pydefect, finite-size charge corrections, 20 runs: 2 to 3 s each on 4 vCPUs, summing to 41 s.", "Its runs, timed or not, include those on the perfect crystal, and the semilocal search for the defect's structures."]}}